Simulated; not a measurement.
{"formula": "DyPtIn", "space_group": "P-62m", "property": "relaxed structure and formation energy", "method": {"name": "r²SCAN", "program": "our DFT code", "known_error": "On compounds of trivalent lanthanides with 4f in the core in our tests, it missed measured volumes by 1.5% and five formation enthalpies by 0.1 eV per atom on average. Its competing phases and elements may have used one too. Put on one zero, their energies agreed within 0.13 meV per atom in nine of ten, but about one magnetic run in fifty ended in another state."}, "notes": ["A learned potential took the relaxation's first steps, and DFT finished it. No distortion of lower symmetry was looked for, except any that an order of spins or orbitals brings, so the crystal may be unstable against one.", "The values with spin–orbit coupling rest on a further run, with no atom moved. All the others leave it out. In our tests on six compounds, our DFT code and VASP differed by 0.01 eV per atom on average in the coupling's effect on the formation energy. The coupling's change in the states at the Fermi level is from a coarse mesh of k-points, which in our tests left it up to 0.06 per eV per atom off.", "The hull is built from a list of measured and predicted phases of these elements, in the same method. Most of those were relaxed by a learned potential and then loosely by DFT, which in a few left the potential's cell as it was.", "The states at the Fermi level are averaged over about 0.1 eV.", "A label such as Pt1 counts that element's sites, in the structure's order.", "The formation energy is relative to hcp Dy (taken without spin, though weak 5d moments would lower it by about 20 meV per atom), fcc Pt and tetragonal In.", "Dy is calculated as trivalent, with its 4f electrons held in the core, so their moment and levels are left out. Its PAW file is pslibrary's, regenerated with an added f projector that was set by agreement with VASP.", "Holding 4f in the core leaves false steps in formation energy from one lanthanide to the next. The energy above the hull mostly cancels these steps. A frozen 4f shell overstates the lanthanides' contraction. In our r²SCAN tests against measured cells, insulators' volumes were typically 2% too large with Pr or Nd and 1 to 2% too small with Dy to Tm, against 0.5% too large with Y, La or Lu.", "Its values with spin–orbit coupling are our DFT code's without it, plus the changes that VASP finds in r²SCAN, since our DFT code can't add it with our PAW files that hold 4f electrons in the core."], "caution": "Some of these results are doubtful; see the notes after them.", "structure": {"cell": {"a": 7.626, "c": 3.84}, "sites": [["Dy", "3f", 0.4064, 0, 0], ["Pt", "1a", 0, 0, 0], ["Pt", "2d", "1/3", "2/3", 0.5], ["In", "3g", 0.7397, 0, 0.5]], "relaxed_in": "r²SCAN", "before_relaxation": {"source": "a measured one from the Crystallography Open Database", "space_group": "P-62m", "cell": {"a": 7.58, "c": 3.85}, "sites": [["Dy", "3f", 0.415, 0, 0], ["Pt", "1a", 0, 0, 0], ["Pt", "2d", "1/3", "2/3", 0.5], ["In", "3g", 0.755, 0, 0.5]]}}, "values": {"formation_energy_eV_per_atom": -1.145, "energy_above_hull_meV_per_atom": 0, "band_gap_eV": 0.0, "states_at_fermi_level_per_eV_per_atom": 0.8, "unenhanced_sommerfeld_coefficient_mJ_per_K2_per_mol_of_atoms": 1.89, "density_g_per_cm3": 12.17, "volume_Å3_per_atom": 21.49, "magnetic_order_without_4f_moments": "none", "formation_energy_with_spin_orbit_eV_per_atom": -1.133, "band_gap_with_spin_orbit_eV": 0.0, "states_at_fermi_level_with_spin_orbit_per_eV_per_atom": 0.74, "dimensions_of_bonding": 3, "is_polar": false, "nearest_neighbours_Å": {"Pt–In": 2.76, "Dy–Pt": 3.01}, "neighbours": {"Dy": "5 Pt (4 at 3.01 and 1 at 3.10 Å) and 6 In (2 at 3.19 and 4 at 3.33 Å)", "Pt1": "6 In at 2.76 Å and 3 Dy at 3.10 Å", "Pt2": "3 In at 2.86 Å and 6 Dy at 3.01 Å", "In": "4 Pt (2 at 2.76 and 2 at 2.86 Å) and 6 Dy (2 at 3.19 and 4 at 3.33 Å)"}, "shortest_distances_of_other_pairs_Å": {"In–In": 3.44, "Dy–Dy": 3.84, "Pt–Pt": 3.84}, "lowest_mixture_of_other_formulas": [{"formula": "Dy2Pt2In", "space_group": "P4/mbm", "share_of_atoms": 0.513, "formation_energy_eV_per_atom": -1.226, "structure_is_by_analogy": true}, {"formula": "Dy2Pt3In5", "space_group": "Cmc2_1", "share_of_atoms": 0.256, "formation_energy_eV_per_atom": -0.863, "structure_is_from": "Alexandria"}, {"formula": "Dy3Pt2In4", "space_group": "P-6", "share_of_atoms": 0.231, "formation_energy_eV_per_atom": -0.982, "structure_is_by_analogy": true}], "energy_above_that_mixture_meV_per_atom": -69}, "measured": ["Measured at an unlisted temperature: a = 7.580 Å and c = 3.850 Å (Ferro et al., Zeitschrift für anorganische und allgemeine Chemie 410, 219, 1974; COD 1524354). The relaxed volume is 0.9% larger. In the measured cell, the relaxed fractional coordinates put every atom within 0.12 Å of its measured place. One In atom's 2 nearest In in the measured crystal lie at a mean of 3.22 Å, and in the relaxed one the same atoms lie at a mean of 3.44 Å. Either the calculation or the measurement may be at fault, since published coordinates are often much less sure than the cell.", "The measured magnetic order is ferromagnetic, with an antiferromagnetic component in the basal plane, by neutron diffraction, on a powder, at low temperature (Pooley, thesis, 2010). The calculation holds the 4f electrons of Dy in the core, and so leaves out their moments.", "The measured Curie temperature is 26.5 K, from the specific heat's onset, on a single crystal (Morosan et al., arXiv:cond-mat/0502131, 2005). The calculation holds the 4f electrons of Dy in the core, and so leaves out their moments.", "The measured Weiss temperature is 9.1 K, from the magnetic susceptibility, on a single crystal (Morosan et al., arXiv:cond-mat/0502131, 2005). The calculation holds the 4f electrons of Dy in the core, and so leaves out their moments.", "The measured effective moment of the f ion is 10.7 μB, from the magnetic susceptibility, on a single crystal (Morosan et al., arXiv:cond-mat/0502131, 2005).", "A real order can be non-collinear, or repeat over a longer distance than any of the few arrangements that are calculated.", "Measured: volume 21.29 Å³/atom (diffraction)."], "notes_on_the_results": {"notes": ["Learned potentials relaxed some other structures of this formula and put them higher, and DFT didn't calculate them, so one may still be lower. The nearest is in space group Pnma, and is estimated to lie about 25 meV per atom higher.", "The relaxed crystal is itself among the listed phases, one from the Materials Project, and the Materials Project or the COD lists a sample in its space group.", "No lower state came from starting with parallel or opposed spins."]}, "run_times": {"relaxation_and_ground_state": ["The learned potential PET-OMat, first guess at the structure, which DFT may not use (9 atoms): 10 s on 4 vCPUs (Intel Xeon).", "Our DFT code, r²SCAN single point, 10 runs (9 atoms): from 11 s (225 k-points, light settings) to 33 s (225 k-points, spin-polarised, light settings) on 4 vCPUs (AMD EPYC), summing to 3.4 min.", "Our DFT code, r²SCAN single point, 4 runs (18 atoms, spin-polarised, light settings): from 14 s (5×5×5 k-mesh) to 36 s (180 k-points) on 16 vCPUs (AMD EPYC), summing to 1.8 min.", "Our DFT code, r²SCAN relaxation (9 atoms, 250 k-points, 7 steps): 36 s on 4 vCPUs (AMD EPYC).", "Our DFT code, r²SCAN relaxation (9 atoms, 637 k-points, 5 steps): 19 s on 16 vCPUs (AMD EPYC).", "Our DFT code, r²SCAN single point with band energies (9 atoms, 250 k-points, bands at 128 k-points): 16 s on 16 vCPUs (AMD EPYC)."]}}